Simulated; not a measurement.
{"formula": "Mg3Pt12Cu", "space_group": "P4/mmm", "property": "plasma frequency and Fermi velocity", "method": {"name": "r²SCAN", "program": "The DFT code and BoltzTraP2 26.3.1", "known_error": "In our tests on 28 metals, its plasma frequencies missed the measured ones by 13% in the median and were mostly too high, most of all in the magnets Fe and FeSn, at 1.7 and 2.6 times the measured."}, "notes": ["BoltzTraP2 interpolated the bands from 3876 irreducible k-points. The sums over the Fermi surface are at 300 K, without spin–orbit coupling. The plasma frequency is Drude's, unscreened. All electrons are taken to have one mean free path λ, which isn't calculated. Correlations that make electrons heavier are left out."], "values": {"plasma_frequency_eV": 5.43, "rms_fermi_velocity_1e5_m_per_s": 4.41, "resistivity_times_mean_free_path_1e-16_ohm_m2": 8.29, "lowest_plasma_frequency_eV": 5.13, "highest_plasma_frequency_eV": 5.57, "resistivity_times_mean_free_path_along_best_axis_1e-16_ohm_m2": 7.84, "resistivity_times_mean_free_path_along_worst_axis_1e-16_ohm_m2": 9.37}, "structure": {"cell": {"a": 3.913, "c": 15.662}, "sites": [["Mg", "1a", 0, 0, 0], ["Mg", "2g", 0, 0, 0.2519], ["Pt", "1c", 0.5, 0.5, 0], ["Pt", "1d", 0.5, 0.5, 0.5], ["Pt", "2h", 0.5, 0.5, 0.2521], ["Pt", "4i", 0, 0.5, 0.1258], ["Pt", "4i", 0, 0.5, 0.3783], ["Cu", "1b", 0, 0, 0.5]], "relaxed_in": "r²SCAN", "starting_structure": "a calculated one from the Alexandria database"}, "ground_state": {"method": "r²SCAN", "program": "dft", "energy_above_hull_meV_per_atom": 0, "magnetic_order": "none"}, "notes_on_the_results": {"notes": ["The plasma frequency is 5.57 eV in the ab plane and 5.13 along c, with a root mean square of 5.43. On their own k-mesh, these sums have 0.87 states per eV and atom at the Fermi level.", "The resistivity times λ is 7.84 × 10⁻¹⁶ Ω m² in the ab plane and 9.37 along c, with a harmonic mean of 8.29."]}, "run_times": {"this_property": ["r²SCAN single point with band energies, 18 runs (16 atoms, 196 k-points): from 9 s (bands at 44 k-points) to 1.8 min (bands at 320 k-points) on 16 vCPUs, summing to 11 min.", "BoltzTraP2, band interpolation and Boltzmann transport, 5 runs (16 atoms, 13 bands): from 6 s (44 irreducible k-points) to 32 s (1,467 irreducible k-points) on 4 vCPUs (AMD EPYC), summing to 67 s.", "BoltzTraP2, band interpolation and Boltzmann transport (16 atoms, 13 bands, 3,876 irreducible k-points): 2.0 min on 32 vCPUs (AMD EPYC).", "Together these used 4.1 vCPU-hours."]}}